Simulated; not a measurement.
{"formula": "WSe2", "space_group": "P6_3/mmc", "property": "point defect", "of": {"defect": "Pt on W's site"}, "method": {"name": "HSE06 supercell at one k-point, with the atoms relaxed from where r²SCAN+rVV10 left them after a search in PBEsol, and corrected for its size, with r²SCAN+rVV10's changes of energy in a larger supercell of 114 atoms", "program": "VASP 6.6.1, with our DFT code for the band gap and the permittivities, and pydefect 0.10.1 for the correction", "known_error": "Twelve levels of V to Ni in five semiconductors, none an oxide or halide, lay 0.2 eV too near the valence band on average and up to 0.75; those tests had no larger supercell, no relaxation in the hybrid and no 4d or 5d guest. This method failed a later check on impurities of many sorts, though it would have passed without the cases in Ge. It missed 11 of 52 measured levels, and we allowed at most a fifth. With each missed one put at a band edge, it was off by 17% of the gap on average, and a guess of mid-gap by 24%. That leaves out 54 more, which it hadn't settled or hadn't been run for. Of the 33 in hosts other than Ge it missed 2, and was off by 9%, against that guess's 24%."}, "notes": ["Charges from +2 to −4 were calculated, in a supercell of 54 atoms whose images lie 9.9 Å apart. There, at one mean-value k-point, away from Γ, VASP relaxed 37 defect structures with PBEsol, and then, with r²SCAN+rVV10, the best at each charge that the defect held. A relaxation stops, often at its first step in the second functional, once it is predicted to gain under 4 meV more in the first or 8 meV in the second, and that gain is counted. One that runs out of steps may have up to 50 meV left. The size correction (after Kumagai and Oba) uses a static permittivity of 6.4 to 14.6 by axis.", "Each charge's spin was chosen at a k-point that splits degenerate levels, and in PBEsol unless another came close there, so a higher one may be the true one. An electron that might trap itself beside it wasn't sought. Only the nearest neighbours are listed, so longer bonds may be left out.", "Spin–orbit coupling is left out, though it is strong in the 5d shell of Pt, so any level or spin that involves that shell is less sure.", "The remaining notes are on the crystal's structure and ground state.", "The gap in r²SCAN+rVV10 is typically 20 to 30% too narrow, by our tests."], "caution": "Some of these results are doubtful; see the notes after them.", "values": {"host_band_gap_eV": 1.52, "stable_charges": [1, 0, -1, -2], "transition_levels": [{"charges": "+1/0", "above_valence_band_eV": 0.22, "below_conduction_band_eV": 1.31}, {"charges": "0/-1", "above_valence_band_eV": 0.83, "below_conduction_band_eV": 0.69}, {"charges": "-1/-2", "above_valence_band_eV": 1.5, "below_conduction_band_eV": 0.02}], "capture_of_a_carrier": {"charge_before": -1, "captures": "hole", "zero_phonon_line_eV": 0.83, "relaxation_energy_eV": 0.08, "mean_phonon_energy_meV": null, "huang_rhys_factor": null, "classical_barrier_to_nonradiative_capture_eV": null, "emission_peak_if_radiative_eV": 0.76, "emission_width_at_300_K_eV": 0.15}}, "structure": {"cell": {"a": 3.3, "c": 13.149}, "sites": [["W", "2c", "1/3", "2/3", 0.25], ["Se", "4f", "1/3", "2/3", 0.6233]], "relaxed_in": "r²SCAN+rVV10", "starting_structure": "a measured one from the Crystallography Open Database"}, "ground_state": {"method": "r²SCAN+rVV10", "program": "our DFT code", "energy_above_hull_meV_per_atom": 0, "magnetic_order": "none"}, "notes_on_the_results": {"notes": ["VASP then relaxed the perfect cell and eight of the defect's structures in HSE06, on the same lattice but without dispersion forces. The perfect cell's atoms moved by up to 0.02 Å, which gained 0.13 eV, and the defect's structures were given the same moves beforehand. The valence-band top is the perfect cell's highest level, moved by r²SCAN's step from its k-point to the true top. The gap of 1.52 eV is HSE06's by our DFT code on r²SCAN's structure, plus the 0.02 eV by which relaxing widened it at the cell's k-point. These values leave out spin–orbit coupling, which narrows the ground state's gap by 0.08 eV.", "With r²SCAN+rVV10, VASP also relaxed the states that are stable or nearly so in a larger supercell, of 114 atoms whose images lie 14.4 Å apart, and corrected them likewise. That changed their energies by +0.47 eV at +2, +0.12 eV at +1, +0.23 eV at 0, +0.18 eV at −1, +0.21 eV at −2 and +0.32 eV at −3. HSE06 wasn't run in that cell, and its energies at those charges are given the same changes.", "As the Fermi level rises through the gap, the defect's charge goes from +1 to 0, then −1, then −2. (+1/0) lies 0.22 eV above the valence-band top and 1.31 eV below the conduction-band bottom. (0/−1) lies 0.83 eV above the valence-band top and 0.69 eV below the conduction-band bottom. (−1/−2) lies 1.50 eV above the valence-band top and 0.02 eV below the conduction-band bottom.", "Counting from the valence-band top, the study from r²SCAN+rVV10's energies, in HSE06's gap of 1.50 eV on r²SCAN's structure, has (+1/0) at 0.22 eV; (0/−1) at 0.80 eV; (−1/−2) at 1.38 eV.", "At a charge of 0, it has 5 Se at 2.42 to 2.59 Å and 2 W at 2.84 Å, where W had 6 Se at 2.52 Å (of which 1 Se is now 3.43 Å away), and lies 0.6 Å off the site. At a charge of −1, with one unpaired electron and 69% of the atoms' spin on three W, it has 5 Se at 2.41 to 2.63 Å and 2 W at 2.84 Å, where W had 6 Se at 2.52 Å (of which 1 Se is now 3.40 Å away), and lies 0.7 Å off the site. At a charge of +1, with one unpaired electron and 44% of the atoms' spin on one Se, it has 5 Se at 2.44 to 2.62 Å and 2 W at 2.91 Å, where W had 6 Se at 2.52 Å (of which 1 Se is now 3.09 Å away), and lies 0.5 Å off the site. At a charge of −2, it has 5 Se at 2.41 to 2.64 Å and 2 W at 2.82 Å, where W had 6 Se at 2.52 Å (of which 1 Se is now 3.40 Å away), and lies 0.7 Å off the site.", "At a charge of −4 it can rearrange, but the best such structure that was found misses being stable by 0.77 eV where it comes nearest: it has 5 Se at 2.41 to 2.79 Å and 2 W at 2.81 Å, where W had 6 Se at 2.52 Å (of which 1 Se is now 3.39 Å away), and lies 0.7 Å off the site.", "The defect's own relaxation in HSE06 gained 0.01 eV at +2, 0.01 eV at +1, 0.01 eV at 0, 0.01 eV at −1, 0.01 eV at −2, 0.01 eV at −3 and 0.01 eV at −4.", "At a charge of −1 the defect can capture a hole from the valence-band top, which frees 0.83 eV. The atoms then move, by 18.5 amu^½ Å in mass-weighted distance, and give 0.08 eV to phonons, so the emission peaks at 0.76 eV. They relax too little within the cell for the phonons' energy to be told from noise, but by a classical estimate the band is 0.15 eV wide at half its height at 300 K. As it came, that energy is 13 meV, for a Huang–Rhys factor of 5.8, which is only for information. The two states' parabolas cross 1.9 eV up, which is the classical barrier to capture without light. Any error in HSE06's gap passes into these energies. This isn't the light of a transition within Pt's own d or f shells, which wasn't calculated. With so little relaxation the barrier can't be told from noise either. In our one test, HSE06 put the emission of C in GaN 0.6 eV too low.", "Where Pt has a partly filled d or f shell, its levels are less sure, since its starting structures and spins come from semilocal functionals, and a hybrid too can misplace such a shell. That near the conduction-band bottom, and at so high a charge, (−1/−2) may not lie in the gap at all, given the error of the correction for the cell's size.", "In r²SCAN another spin lay about as low at a charge of 0. The hybrid may not have been run with that spin, so such a charge may be more stable than it seems here.", "The functionals r²SCAN+rVV10 and HSE06 agree that this defect can turn positive (a donor level) or negative (an acceptor level), and that it is stable at a charge of +1, 0, −1 and −2. A level counts here however deep it is, and needn't dope the crystal. Of the levels that can be compared, (−1/−2) differs most: r²SCAN+rVV10 and HSE06 put it 92% and 99% of the way up their gaps, and differ by 7% of the gap. These results aren't independent: the hybrid starts from r²SCAN+rVV10's structures and spins and tries no other charge, and r²SCAN+rVV10 takes HSE06's band edges. The defect wasn't calculated in DD-RSH-CAM.", "Across a series of dopants on W's site in this crystal, r²SCAN+rVV10, HSE06 and DD-RSH-CAM mostly agree on the trend of the levels that all three give as values. Among 15 dopants, 109 pairs of those levels have the same charges and lie at least 5% of the gap apart in some functional, and all three put 108 of these pairs in the same order. That leaves out any level that one of them doesn't settle, on which they may agree less. On whether a dopant can turn positive, negative, both or neither anywhere in the gap, they agree for 13 of the 15 whose stable charges all three give."]}, "run_times": {"this_property": ["Our DFT code, r²SCAN single point, 2 runs (6 atoms): 4 s (363 k-points) and 6 s (98 k-points) on 4 vCPUs.", "Our DFT code, r²SCAN single point with band energies, 3 runs (6 atoms): from 4 s (98 k-points, bands at 27 k-points) to 15 s (243 k-points, bands at 4 k-points) on 4 vCPUs, summing to 28 s.", "Our DFT code, HSE06 single point with band energies (6 atoms, 128 k-points, bands at 3 k-points): 21 s on 16 vCPUs (AMD EPYC).", "Our DFT code, r²SCAN DFPT Γ-point phonons, permittivity and Born charges with their ground state (6 atoms, 128 k-points, further k-points of its own for the field's response): 44 s on 4 vCPUs (AMD EPYC 9R45).", "pydefect, finite-size charge corrections, 62 runs: 2 to 6 s each on 4 vCPUs, summing to 3.2 min.", "Its runs, timed or not, include those on the perfect crystal, and the semilocal search for the defect's structures."]}}